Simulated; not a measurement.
{"formula": "Ba2AgWO6", "space_group": "C2/m", "property": "lattice thermal conductivity", "of": {"temperature_K": 300}, "method": {"name": "harmonic phonons by finite displacements in r²SCAN", "program": "Our DFT code for the forces and phonopy 4.13 for the interpolation, with our own scripts for the force constants and sums", "known_error": "In our tests of r²SCAN, 11 of 136 crystals with a measured structure had an imaginary mode, and in 7 crystals whose lowest mode was at 20i to 73i cm⁻¹, VASP's lay within 9 cm⁻¹ of it."}, "notes": ["Wavevectors q are in the reciprocal axes of the conventional cell.", "The values leave out spin–orbit coupling.", "The remaining notes are on the crystal's structure and ground state.", "r²SCAN can choose the wrong magnetic order, or give one to a crystal that really has none."], "caution": "Some of these results are doubtful; see the notes after them.", "structure": {"cell": {"a": 10.542, "b": 5.727, "c": 5.769, "beta": 122.89}, "sites": [["Ag", "2a", 0, 0, 0], ["Ba", "4i", 0.2498, 0, 0.7443], ["W", "2d", 0, 0.5, 0.5], ["O", "4i", 0.2865, 0, 0.2437], ["O", "8j", 0.0236, 0.263, 0.2894]], "relaxed_in": "r²SCAN", "starting_structure": "a calculated one from the Alexandria database"}, "values": {"conductivity_W_per_m_K": null}, "ground_state": {"method": "r²SCAN", "program": "our DFT code", "energy_above_hull_meV_per_atom": 42, "magnetic_order": "antiferromagnetic"}, "notes_on_the_results": {"notes": ["No conductivity was calculated, since the Boltzmann equation needs every phonon to be real.", "There are imaginary modes at 1 of the 6 wavevectors that were calculated. The lowest calculated mode is 22i cm⁻¹ at the zone-boundary point q = (1, 0, 0). It has 72% of its kinetic energy on O and 28% on Ba. O moves furthest. So the crystal would probably distort at 0 K, unless zero-point motion prevents it. Heat can make such a structure stable, which harmonic phonons can't show.", "The remaining notes are on the crystal's structure and ground state.", "Without a U, the gap in r²SCAN of a compound with moments on an open d shell can be several times too narrow."]}, "run_times": {"this_property": ["Our DFT code, r²SCAN single point, 86 runs (spin-polarised): from 30 s (20 atoms, 192 k-points) to 3.4 min (40 atoms, 96 k-points) on 16 vCPUs (AMD EPYC), summing to 2.6 h.", "Our DFT code, PBEsol+U single point, 4 runs (20 atoms, spin-polarised): from 10 s (24 k-points, light settings) to 20 s (32 k-points) on 4 vCPUs (AMD EPYC), summing to 57 s.", "Our DFT code, PBEsol+U single point, 2 runs (20 atoms, spin-polarised): 18 s (147 k-points) and 20 s (192 k-points) on 16 vCPUs (AMD EPYC).", "Our DFT code, PBEsol+U search for the lowest filling of the orbitals, 2 runs (20 atoms, 15 k-points, spin-polarised, light settings): 8 to 19 s each on 4 vCPUs (AMD EPYC).", "Our DFT code, PBEsol+U relaxation (20 atoms, 64 k-points, spin-polarised, 6 steps): 21 s on 16 vCPUs (AMD EPYC).", "Our DFT code, PBEsol+U single point with band energies, 3 runs (20 atoms, 147 k-points, spin-polarised): from 17 s (bands at 15 k-points) to 34 s (bands at 133 k-points) on 16 vCPUs (AMD EPYC), summing to 74 s.", "Our DFT code, PBEsol+U DFPT permittivity and Born charges with their ground state (20 atoms, 147 k-points, further k-points of its own for the field's response, spin-polarised): 7.2 min on 16 vCPUs (AMD EPYC).", "phonopy, phonon spectrum and thermal properties from given force constants (10 atoms): 7 s on 4 vCPUs (AMD EPYC).", "phonopy, phonon density of states from given force constants (10 atoms): 4 s on 4 vCPUs (AMD EPYC).", "Together these used 44 vCPU-hours."]}}